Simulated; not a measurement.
{"formula": "Ba2Fe3O8", "space_group": "P-1", "property": "lattice thermal conductivity", "of": {"temperature_K": 300}, "method": {"name": "the phonons' Boltzmann equation with three-phonon, four-phonon and isotope scattering but none by spins, and wave-like tunnelling between branches, on forces from r²SCAN+U", "program": "The DFT code, phono3py 4.13 and FourPhonon 1.3, with our own scripts for the force constants", "known_error": "In our test of r²SCAN near 300 K on 44 crystals that are bonded in three dimensions, it lay typically 13% above single crystals' measured values and 50% above polycrystals', and one in ten was off by a factor of 2. None of those was a metal or a magnet, or held hydrogen."}, "notes": ["The crystal is taken as perfectly ordered, and any mixing of its elements on one kind of site, as in a solid solution, would usually lower the conductivity, and greatly if their masses differ widely.", "The conductivity is a mean over directions, for the perfect lattice as it is at 0 K, whether or not that survives to this temperature.", "The force constants were fitted to the forces in 70 randomly displaced supercells, with Born charges found by perturbation theory with PBEsol+U, on the crystal as relaxed in that, with a U of 3.5 eV on Fe.", "The forces are those of the antiferromagnetic state that was calculated, at 0 K. Heat that the spins carry is left out, and so is their scattering of phonons. That scattering would lower the lattice's part, above all where the spins are disordered. In our test at 300 K, MnF₂, MnO and MnTe, and NiO and Fe₂O₃ with a U, came out at 0.7 to 1.4 times their measured conductivities, but Cr₂O₃ at 3.4 times.", "The strongest bonds set the cubic forces' share, which says little of a loosely held atom.", "The carriers' medians are weighted by the heat that each mode carries, and that of the free path needn't be the product of the other two. These medians follow whichever modes still carry the heat, so more scattering can raise them.", "Branches are counted from the lowest at each wavevector.", "The phonons' mesh has 729 wavevectors, and a listed mode's share of the heat is that of all its equivalent wavevectors together. The modes nearest Γ also stand for the longer waves that the mesh misses, so their shares, and those of the lowest frequencies, depend on the mesh.", "Tunnelling between branches is in the conductivity, and is left out of the shares of the heat and of the medians.", "The heat capacity and the diffusivity too are the vibrations' alone.", "Wavevectors q are in the reciprocal axes of the conventional cell.", "The remaining notes are on the crystal's structure and ground state.", "In our tests on oxides, the gap in r²SCAN with a U missed measured ones by 0.5 eV on average, and was about as often too wide as too narrow.", "r²SCAN+U can choose the wrong magnetic order, or give one to a crystal that really has none.", "With a U, an order of the d orbitals can distort a crystal far more than it really does."], "caution": "The crystal's structure or ground state is in some doubt; see the notes after the results.", "structure": {"cell": {"a": 5.265, "b": 6.391, "c": 6.476, "alpha": 110.29, "beta": 112.62, "gamma": 94.62}, "sites": [["Ba", "2i", 0.2534, 0.7198, 0.4456], ["Fe", "1a", 0, 0, 0], ["Fe", "2i", 0.4206, 0.2716, 0.9681], ["O", "2i", 0.1019, 0.0242, 0.7617], ["O", "2i", 0.2507, 0.2878, 0.1844], ["O", "2i", 0.3051, 0.4718, 0.7899], ["O", "2i", 0.3613, 0.8746, 0.1546]], "relaxed_in": "r²SCAN+U (U = 2.5 eV on Fe)", "starting_structure": "a guess, made by putting other elements into a known structure and scaling its cell"}, "values": {"conductivity_W_per_m_K": 3.3, "conductivity_by_axis_W_per_m_K": {"a": 3.3, "b": 3.6, "c": 2.6}, "principal_conductivities_W_per_m_K": [2.4, 2.8, 4.6], "isotopically_pure_conductivity_W_per_m_K": 3.3, "conductivity_in_100_nm_grains_W_per_m_K": 2.5, "conductivity_by_axis_within_one_100_nm_grain_W_per_m_K": {"a": 2.7, "b": 2.8, "c": 1.9}, "frequency_below_which_heat_is_carried_in_100_nm_grains_cm-1": {"50%": 62, "90%": 404}, "percent_of_heat_by_the_lowest_three_branches_in_100_nm_grains": 66, "lattice_thermal_diffusivity_mm2_per_s": 1.4, "isochoric_heat_capacity_MJ_per_m3_K": 2.33, "heat_carriers": {"median_free_path_nm": 24, "median_speed_km_per_s": 2.7, "median_lifetime_ps": 8.4, "percent_of_heat_capacity_that_carries_half_the_heat": 0.85}, "frequency_below_which_heat_is_carried_cm-1": {"50%": 54, "90%": 291}, "percent_of_heat_by_frequency_cm-1": {"0 to 50": 46, "50 to 100": 33, "100 to 150": 6, "150 to 200": 2, "200 to 250": 2, "250 to 300": 2, "300 to 350": 1, "350 to 400": 1, "400 to 450": 2, "450 to 500": 1, "over 500": 5}, "percent_of_heat_by_branch": {"1": 23, "2": 29, "3": 22, "4": 1, "5": 2, "6": 2, "7 to 39": 21}, "modes_that_carry_the_most_heat": [{"branch": 3, "at": "q = (0, 0, 1/9)", "equivalent_wavevectors": 2, "frequency_cm-1": 33, "speed_km_per_s": 4.8, "lifetime_ps": 34, "percent_of_heat": 2.8}, {"branch": 3, "at": "q = (0, 1/9, 0)", "equivalent_wavevectors": 2, "frequency_cm-1": 36, "speed_km_per_s": 5.5, "lifetime_ps": 24, "percent_of_heat": 2.5}, {"branch": 3, "at": "q = (0, 1/9, −1/9)", "equivalent_wavevectors": 2, "frequency_cm-1": 31, "speed_km_per_s": 4.5, "lifetime_ps": 29, "percent_of_heat": 2.2}, {"branch": 2, "at": "q = (0, 1/9, 0)", "equivalent_wavevectors": 2, "frequency_cm-1": 22, "speed_km_per_s": 3.6, "lifetime_ps": 39, "percent_of_heat": 1.8}, {"branch": 1, "at": "q = (0, 1/9, 0)", "equivalent_wavevectors": 2, "frequency_cm-1": 13, "speed_km_per_s": 2.3, "lifetime_ps": 77, "percent_of_heat": 1.5}, {"branch": 2, "at": "q = (0, 1/9, −1/9)", "equivalent_wavevectors": 2, "frequency_cm-1": 24, "speed_km_per_s": 3.3, "lifetime_ps": 35, "percent_of_heat": 1.4}, {"branch": 2, "at": "q = (1/9, 0, −1/9)", "equivalent_wavevectors": 2, "frequency_cm-1": 27, "speed_km_per_s": 3.7, "lifetime_ps": 23, "percent_of_heat": 1.4}, {"branch": 2, "at": "q = (0, 0, 1/9)", "equivalent_wavevectors": 2, "frequency_cm-1": 19, "speed_km_per_s": 3.2, "lifetime_ps": 37, "percent_of_heat": 1.3}], "heat_capacity_weighted_anharmonic_linewidth_percent_of_frequency": 3.1, "cubic_forces_at_classical_thermal_displacements_percent_of_harmonic": 17, "four_phonon_percent_of_heat_carrying_phonons_scattering": 8, "tunnelling_percent_of_conductivity": 10}, "ground_state": {"method": "r²SCAN+U", "program": "dft", "energy_above_hull_meV_per_atom": 54, "magnetic_order": "antiferromagnetic"}, "notes_on_the_results": {"notes": ["The direction of the lowest principal value lies 33° from the normal to a and b.", "The conductivity would be 8% higher without four-phonon scattering, and unchanged in the relaxation-time approximation.", "Our own correction for the longest sound waves, which phono3py's mesh samples poorly, gives 12% of the conductivity.", "The grains' walls are taken to scatter every phonon. The conductivity in grains includes 0.34 W/(m K) of tunnelling, which was calculated again with the walls' scattering added to the modes' widths. The values by axis within one grain include tunnelling.", "Tunnelling isn't calculated again for the mean values without four-phonon scattering and with one isotope of each element, but is held at 0.34 W/(m K).", "By the fitted force constants, the lowest optical mode at Γ is 93 cm⁻¹, moving the atoms mostly along c, with 94% of its kinetic energy on Ba; and the lowest mode of the waves that double the cell, at q = (1/2, 1/2, 1/2), is 50 cm⁻¹, with 75% of its kinetic energy on Ba and 16% on O. A mode can be low because its atoms are heavy, so these shares needn't show which atom is held most loosely.", "A separate calculation of its harmonic spectrum, by frozen waves, found no imaginary mode at its own wavevectors.", "The remaining notes are on the crystal's structure and ground state.", "The crystal's relaxation began in space group C2/m with 13 atoms in the primitive cell, and didn't keep that symmetry.", "Against the structure on which the magnetic orders were first compared, the lowest one's relaxation strains the crystal by up to 8.4% and shifts atoms by up to 0.92 Å."]}, "run_times": {"this_property": ["Drawing of randomly displaced supercells: 3 s on 4 vCPUs (AMD EPYC).", "r²SCAN+U single point, 74 runs (spin-polarised): from 33 s (78 atoms, 2×2×2 k-mesh) to 3.5 min (130 atoms, 12 k-points) on 16 vCPUs (AMD EPYC), summing to 1.7 h.", "PBEsol+U single point, 3 runs (26 atoms, spin-polarised): from 8 s (30 k-points) to 26 s (126 k-points) on 16 vCPUs (AMD EPYC), summing to 45 s.", "PBEsol+U search for the lowest filling of the orbitals (26 atoms, 8 k-points, spin-polarised, light settings): 16 s on 4 vCPUs (AMD EPYC).", "PBEsol+U relaxation (26 atoms, 30 k-points, spin-polarised, 7 steps): 17 s on 16 vCPUs (AMD EPYC).", "PBEsol+U single point with band energies, 3 runs (26 atoms, 126 k-points, spin-polarised): from 32 s (bands at 15 k-points) to 56 s (bands at 112 k-points) on 16 vCPUs (AMD EPYC), summing to 2.1 min.", "PBEsol+U DFPT permittivity and Born charges with their ground state (26 atoms, 72 k-points, further k-points of its own for the field's response, spin-polarised): 2.8 min on 16 vCPUs (AMD EPYC).", "phono3py and FourPhonon, phonon Boltzmann transport with three-phonon scattering and randomly sampled four-phonon processes, after a fit of force constants to given forces (13 atoms, 729 three-phonon q-points): 8.8 min on 16 vCPUs (AMD EPYC).", "Together these used 31 vCPU-hours."]}}